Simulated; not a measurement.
{"formula": "Y2Hf2O7", "space_group": "Fd-3m", "property": "orbital make-up of the electronic states", "method": {"name": "r²SCAN, with Löwdin's projections of the states", "program": "our DFT code", "known_error": "In our tests on 61 crystals, our DFT code and VASP agreed within 0.05 eV on a centre and 1 point on a share nine times in ten, but another choice of orbitals often changes a share by 10 to 60% of itself, and typically moves a centre by 0.1 eV, or by 0.3 for an early metal's d and 0.7 for a metal's p."}, "notes": ["Our DFT code projects the states on free atoms' orbitals, made orthogonal by Löwdin's method, and our own script averages over energy, so counts and shares are approximate.", "A shell's centre is the mean energy of the middle 80% of its filled states, over all its element's atoms, and its marks are the means around their 10% and 90% points. Its count includes its share of the bonds, so a formally empty shell has one too.", "What a shell has below the lowest energy that is counted, as in the 2s bands of N, O and F, is left out, so its count can be short.", "Energies are from the valence-band top, and states are counted down to −12 eV. A shell may have gaps between its marks, so its centre is a mean and needn't be a level. Weight in a distant band can pull a mark far out, and the centre too.", "The shares of the highest filled and the lowest empty state are means over any states that are degenerate with them. Those within 0.3 eV can differ, since a flatter band nearby can outweigh that state.", "The rest of the states lies in shells that aren't named, such as most elements' outer s, or in no orbital, as between the atoms. Most metals' empty p shells aren't projected on, so their neighbours' counts and shares take in part of that weight.", "The d shell of Y is wide enough to take in part of the neighbours' states, so its weight in the filled states can be too high.", "These states are calculated without spin–orbit coupling, which would split Hf 5d.", "The remaining notes are on the crystal's structure and ground state.", "The gap in r²SCAN is typically 20 to 30% too narrow, by our tests."], "structure": {"origin_choice": 2, "cell": {"a": 10.457}, "sites": [["Y", "16c", 0, 0, 0], ["Hf", "16d", 0.5, 0.5, 0.5], ["O", "8a", 0.125, 0.125, 0.125], ["O", "48f", 0.4117, 0.125, 0.125]], "relaxed_in": "r²SCAN", "starting_structure": "a calculated one from the Materials Project"}, "values": {"filled_shells": {"Y 4d": {"electrons_per_atom": 1.1, "centre_eV": -2.66, "lower_mark_eV": -3.9, "upper_mark_eV": -1.1}, "Hf 5d": {"electrons_per_atom": 1.7, "centre_eV": -3.2, "lower_mark_eV": -4.2, "upper_mark_eV": -1.5}, "O 2p": {"electrons_per_atom": 5.0, "centre_eV": -2.08, "lower_mark_eV": -3.8, "upper_mark_eV": -0.5}}, "shares_within_0.3_eV_of_the_valence_band_top_percent": {"O 2p": 96, "Y 4d": 1, "Hf 5d": 1, "the rest": 3}, "shares_within_0.3_eV_of_the_conduction_band_bottom_percent": {"Hf 5d": 49, "O 2p": 20, "Y 4d": 1, "the rest": 29}, "shares_of_the_highest_filled_state_percent": {"O 2p": 97, "the rest": 3}, "shares_of_the_lowest_empty_state_percent": {"Hf 5d": 47, "O 2p": 18, "Y 4d": 1, "the rest": 34}}, "ground_state": {"method": "r²SCAN", "program": "our DFT code", "energy_above_hull_meV_per_atom": 34, "magnetic_order": "none"}, "run_times": {"this_property": ["Our DFT code, r²SCAN single point with density of states (22 atoms, 4×4×4 k-mesh, 9×9×9 k-mesh for the density of states): 13 s on 16 vCPUs (AMD EPYC)."]}}